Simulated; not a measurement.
{"formula": "Ba2BN2F", "space_group": "Pnma", "property": "point defect", "of": {"defect": "Ba vacancy", "site": ["Ba", "4c", 0.1777, 0.25, 0.5144]}, "method": {"name": "r²SCAN supercell at one k-point, searched from several starting structures in PBEsol, corrected for its size, and set against HSE06's band edges", "program": "VASP 6.6.1, with our DFT code for the band edges and the permittivity, our DFT code for the search for higher spins, and pydefect 0.10.1 for the correction", "known_error": "This sort of defect wasn't checked systematically, but donors' levels deeper than 0.1 eV were 0.4 eV from measured ones on average, and anion vacancies' 0.6 eV, and localised holes were up to 0.8 eV too deep; formation energies were 0.5 eV off for Schottky and Frenkel pairs, nearly all in halides, and a like calculation of neutral oxygen vacancies was 0.8 eV off."}, "notes": ["At a charge of 0 or above, the vacancy's holes can bond the anions around it in many ways. So further starting structures brought those anions together, or moved one towards the empty site. The most promising new structures, if any, were also relaxed in r²SCAN, and count where it finds them clearly lower. A still lower one isn't ruled out.", "The remaining notes are on the crystal's structure and ground state.", "The gap in r²SCAN is typically 20 to 30% too narrow, by our tests."], "caution": "Some of these results are doubtful; see the notes after them.", "values": {"host_band_gap_eV": 3.69, "stable_charges": null, "transition_levels": [{"charges": "0/-1", "above_valence_band_eV": null, "below_conduction_band_eV": null}, {"charges": "-1/-2", "above_valence_band_eV": 1.13, "below_conduction_band_eV": 2.56, "kind": "hole localised at the defect"}], "formation_energy_with_fermi_level_at_valence_band_top_eV": {"+1": 5.15, "0": null, "-1": 5.58, "-2": 6.71}, "formation_energy_with_fermi_level_in_mid_gap_eV": 3.02, "growth_for_these_energies": {"favours_the_defect": "most", "chemical_potentials_from_elements_at_0_K_eV": {"Ba": -1.17}, "in_equilibrium_with": ["N₂ gas at 1000 K and 1 bar", "solid BaF₂ from the Materials Project", "solid BN from the Materials Project"]}, "opposite_growth": {"chemical_potentials_from_elements_at_0_K_eV": {"Ba": 0.0}, "in_equilibrium_with": ["elemental Ba"], "adds_to_formation_energy_eV": 1.17}, "unpaired_electrons": {"-1": 1, "-2": 0}, "capture_of_a_carrier": {"charge_before": -1, "captures": "electron", "zero_phonon_line_eV": 2.56, "relaxation_energy_eV": 0.65, "mean_phonon_energy_meV": 47, "huang_rhys_factor": 13.9, "classical_barrier_to_nonradiative_capture_eV": 1.41, "emission_peak_if_radiative_eV": 1.92, "emission_width_at_300_K_eV": 0.48}}, "structure": {"cell": {"a": 10.607, "b": 4.192, "c": 10.536}, "sites": [["Ba", "4c", 0.0287, 0.25, 0.1654], ["Ba", "4c", 0.1777, 0.25, 0.5144], ["B", "4c", 0.2226, 0.25, 0.8299], ["N", "4c", 0.1422, 0.25, 0.9293], ["N", "4c", 0.3111, 0.25, 0.7397], ["F", "4c", 0.4495, 0.25, 0.0949]], "relaxed_in": "r²SCAN", "starting_structure": "a guess, made by putting other elements into another crystal's structure, and relaxing or resizing it with learned potentials"}, "ground_state": {"method": "r²SCAN", "program": "our DFT code", "energy_above_hull_meV_per_atom": 0, "magnetic_order": "none"}, "notes_on_the_results": {"notes": ["Charges from +2 to −2 were calculated, in a supercell of 72 atoms whose images lie 10.5 Å apart. There, at one mean-value k-point, away from Γ, VASP relaxed 21 defect structures with PBEsol, and then, with r²SCAN, the best at each charge that the defect held. A relaxation stops, often at its first step in the second functional, once it is predicted to gain under 4 meV more in the first or 8 meV in the second, and that gain is counted. One that runs out of steps may have up to 50 meV left. The size correction (after Kumagai and Oba) uses a static permittivity of 12.8 to 13.0 by axis. Of two sites it is on the one that is lowest at a charge of −2, by 0.14 eV in PBEsol. Its other charges were started only there, and on another site its levels may differ.", "Aligned by the mean electrostatic potential, HSE06's valence-band top lies 0.48 eV below r²SCAN's, and its conduction-band bottom 0.32 eV above r²SCAN's, whose gap is 2.89 eV with the supercell's settings. Unless it is said below, a deep level stays put while those edges move, so its depth changes by that edge's shift.", "The level (0/−1) isn't given: a further hole may well be held like the one before it, but this method can't show how deeply. At the level (−1/−2) the hole is localised on and around one N (one with 1 B and 4 Ba neighbours). Its energy is taken from the orbital that it empties, in the distorted cell with that orbital filled, since r²SCAN would spread it out, and moves with the valence-band top from r²SCAN to HSE06.", "At a charge of −2, its 3 nearest F (at first 2.63 to 2.68 Å away) move about 0.3 Å outwards, its 3 nearest N (at first 2.76 to 2.97 Å away) move by 0.2 to 0.6 Å outwards, and its 2 nearest B (at first 3.05 Å away) move about 0.05 Å outwards. At a charge of +1, with one unpaired electron and 92% of the atoms' spin on four N, one N atom nearby moves 1.7 Å towards the site, and then has 1 N at 1.34 Å and 1 B at 1.39 Å, while 3 other N atoms move 0.8 to 1.3 Å towards the site. At a charge of +2, one N atom nearby moves 1.9 Å towards the site, and then has 1 N at 1.29 Å and 1 B at 1.40 Å, while 2 other N atoms move 1.0 Å towards the site. At a charge of −1 the defect has the localised hole. 42% of its orbital is on one N, with 42% on another N nearby. The first N's bond to B, of 1.34 Å, shortens by 0.01 Å, and its 4 bonds to Ba, of 2.74 to 3.48 Å, lengthen by between 0.07 and 0.14 Å.", "Where a closed shell's last filled and first empty orbitals lay close in energy and were at least partly localised, our DFT code relaxed it in r²SCAN both without spin and as a triplet. For the charge of +2, where they lay 0.20 eV apart, the triplet lies 0.31 eV higher than the closed shell once the spread carriers have moved with the band edges (0.17 eV lower before). So the spin at +2 is unsure in r²SCAN. No state with opposed spins and no net moment was sought.", "At a charge of −1 the defect can capture an electron from the conduction-band bottom, which frees 2.56 eV. The atoms then move, by 3.5 amu^½ Å in mass-weighted distance, and give 0.65 eV to phonons, so the emission peaks at 1.92 eV. Of that relaxation, 0.28 eV is the correction for the cell's size, mostly for the ions' polarisation beyond it. The motion and its forces are only those within the cell. By the forces that set off that motion, the phonons' mean energy is 47 meV, and so the Huang–Rhys factor is 14. That makes the band 0.41 eV wide at half its height in the cold, and 0.48 eV at 300 K. The two states' parabolas cross 1.4 eV up, which is the classical barrier to capture without light. Any error in HSE06's gap passes into these energies. Stiff modes rule the phonons' mean energy, so the Huang–Rhys factor is a lower bound. In our tests in GaN, this method's emission peaks were 0.15 to 0.9 eV too low.", "This method gives each carrier all of its band edge's move from r²SCAN to HSE06, or none of it, though a carrier may really take a part. Carriers that several atoms near the defect share are given none, which may leave the calculated state too low at a charge of +2 and +1. So the energy at a charge of +2 turns on that, and isn't settled. That leaves the list of stable charges and the level (+2/+1) unsettled.", "These further numbers aren't settled. By r²SCAN's own states, at +2, +1, 0, −1 and −2, without the trapped one, the metastable (0/−1) lies 0.32 eV above the valence-band top, and (+1/−2) lies 0.52 eV above the valence-band top. A carrier in a wide orbital is counted from its band edge there, and moves with it from r²SCAN to HSE06. The energy of so spread a hole depends on the cell. At its one k-point, the perfect crystal's highest filled level lies 0.12 eV below the valence-band top.", "By this method a hole also traps itself in the perfect crystal, by 0.30 eV, so no more than the rest of its depth binds it to the defect. Whether a charge more positive than 0 is stable isn't known, since that turns on an energy that this method can't give.", "These numbers aren't settled, and are only for information. The charges that came out stable are +2, +1, −1 and −2. With the Fermi level at the valence-band top, the formation energy came out at 5.13 eV at a charge of +2 and 5.47 eV or less at 0. A bound isn't a run's energy, but that of the next charge with a weakly bound carrier added. Counted from the valence-band top, the runs put the level (+2/+1) at 0.02 eV and the level (+1/−1) at 0.22 eV.", "F₂ and N₂ are taken as no richer than at 1000 K and 1 bar, and all else is at 0 K. With the Fermi level less than 0.34 eV below the conduction-band bottom its energy is below zero, so it would form until it had pushed the Fermi level back.", "Only the nearest neighbours are listed, so longer bonds may be left out. HSE06 often makes so wide a gap too narrow, by a few tenths of an eV or, in the widest, by over 2 eV, so levels may lie further from one edge or both than is given, and one just inside the true gap may be missed. The edges' error also passes into the formation energies of charged states, and of those with a shallow or localised carrier."]}, "run_times": {"this_property": ["Our DFT code, r²SCAN single point (24 atoms, 24 k-points): 17 s on 4 vCPUs (AMD EPYC).", "Our DFT code, HSE06 single point with band energies (24 atoms, 32 k-points, bands at 1 k-point): 1.7 min on 32 vCPUs (AMD EPYC).", "Our DFT code, r²SCAN single point with band energies (24 atoms, 63 k-points, bands at 4 k-points): 26 s on 4 vCPUs (AMD EPYC).", "Our DFT code, r²SCAN DFPT Γ-point phonons, permittivity and Born charges with their ground state (24 atoms, 32 k-points, further k-points of its own for the field's response): 66 s on 16 vCPUs (AMD EPYC).", "pydefect, finite-size charge corrections, 29 runs: 2 to 8 s each on 4 vCPUs, summing to 1.7 min.", "Our DFT code, r²SCAN relaxation of a supercell's atoms, to compare its spins, 2 runs (71 atoms, 1 k-point): 86 s (2 steps) and 5.6 min (spin-polarised, 5 steps) on 4 vCPUs (Intel Xeon).", "Its runs, timed or not, include those on the perfect crystal, and any on an element, but not those behind its hull of competing phases."]}}